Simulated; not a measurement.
{"property": "binding energies and charge levels of a defect pair", "host": "bulk 2H-WS₂", "formula": "WS2", "space_group": "P6_3/mmc", "defect": "Cl on a site of S next to an interstitial H", "symbol": "Cl_S–H_i", "method": "The defects' values and the gaps are calculated by DFT, and not measured. The main ones are the hybrid HSE06's, with r²SCAN's beside them where those were obtained. The program is the DFT code, a plane-wave PAW code, at 420 eV, with one mean-value k-point in each supercell. In every functional the cell is held at the measured lattice, and the host's sites and the distances between them are r²SCAN's. At each charge r²SCAN relaxed many starts in the small cell (sites, bonds made or broken, spins and random moves), and the best of those in the main cell. HSE06 then relaxed the best few at the charges that might be stable, with further starts where a carrier might settle on one atom. Charged cells have Kumagai and Oba's correction (Phys. Rev. B 89, 195205), by our own code, with the static permittivity. Band edges are the perfect crystal's in the same functional, a hybrid's from a coarse mesh plus r²SCAN's change to a fine one, and they aren't shifted to the measured gap. As a check of the size, r²SCAN's lowest structures were relaxed again in the large cell. There is no spin–orbit coupling, dispersion term or vibrational energy. Each run's spin is collinear and fixed. Open shells with no net spin were tried only on dangling bonds in a covalent crystal, or where some moments had turned over by themselves. Holes on separate anions were mostly tried only with parallel spins, so their net spin is undecided.", "known_error": "Against 60 measured levels of pairs, most of them in Si and none a deep one in an oxide, this method's HSE06 missed by 0.09 eV on average and by at most 0.42, so close levels or spins may be in the wrong order, and 14 of the 60 came out metastable or at or beyond a band's edge. Against 18 measured binding energies HSE06 missed by 0.21 eV on average and by at most 0.74, nearly always binding too strongly. Other functionals' values weren't checked against measurements. Levels in wide-gap oxides and nitrides are probably less sure, since they move with the share of exact exchange. The large cell moved about 95% of r²SCAN's levels and bindings by 0.09 eV or less, though it tends to move a layered host's further. Searching 61 defects again, with three times the random moves, found a lower state in HSE06 for 5 of them, by 0.2 to 0.5 eV, and at 7 of 183 stable charges.", "definitions": "The two parts are nearest neighbours of their kinds of site, and an interstitial lies beside its partner or on an atom beside it. A binding energy is the separate parts' energy less the pair's, so it's positive where they attract. At a fixed charge the parts share it in the cheapest way that their counted states allow, which may leave a hole (h⁺) or an electron (e⁻) to the crystal. At a given Fermi level each has its own stable charge, and electrons come and go at that level. A neutral defect is the lowest of its neutral state and its charged ones with their carriers given to the crystal, at the band's edge or self-trapped. Each charge has the lowest sites, shape and spin that were found for it, so a level may join states on unlike sites. Levels are thermodynamic. Stable charges, structures and unlabelled values are HSE06's. A level at or just beyond an edge is of a localised state, and may lie inside the real gap, above all where HSE06's is too narrow. Another functional's values are for the same charges, from its own valence band, and may lie outside its own gap. They're left out where no such state was obtained in it, or its lowest isn't counted. A state isn't counted if a carrier has over 30% of its weight spread on the far half of the atoms, so shallow, hydrogen-like levels are missing, and such a donor or acceptor shows as charged across the gap. Nor is one in which the host breaks down at an extreme charge, by joining its anions with more holes than the parts bring or by further atoms leaving their sites, though most that have a milder charge's shape do count, as do most pairs with v_O at +2. Such states weren't searched in full. A state's energy is its cell's less the perfect cell's, with its electrons exchanged at the valence band's top and no reservoir for its atoms. Its nearest atoms are in Å from its middle. An atom's moment is the spin in its share of the cell, which can be a neighbour's dangling bond's. A small v is a vacancy.", "notes_with_values_in_HSE06_unless_they_name_another_method": [], "band_gap_eV": {"HSE06": 1.51, "r2SCAN": 1.09}, "binding_energies": {"at_fixed_charge": [{"reaction": "Cl_S(+1) + H_i(+1) → Cl_S–H_i(+2)", "binding_eV": {"HSE06": -0.28, "r2SCAN": -0.35, "r2SCAN_in_the_large_cell": -0.46}}, {"reaction": "Cl_S(0) + H_i(0) → Cl_S–H_i(0)", "binding_eV": {"HSE06": 1.08, "r2SCAN": 0.95, "r2SCAN_in_the_large_cell": 0.96}}, {"reaction": "Cl_S(0) + H_i(-1) → Cl_S–H_i(-1)", "binding_eV": {"HSE06": 0.95, "r2SCAN": 0.82, "r2SCAN_in_the_large_cell": 0.82}}], "by_fermi_level_in_HSE06": [{"fermi_level": "the valence band's top", "reaction": "Cl_S(+1) + H_i(+1) → Cl_S–H_i(+2)", "binding_eV": {"HSE06": -0.28}}, {"fermi_level": "mid-gap", "reaction": "Cl_S(+1) + H_i(+1) + 2 e⁻ → Cl_S–H_i(0)", "binding_eV": {"HSE06": 0.45}}, {"fermi_level": "the conduction band's bottom", "reaction": "Cl_S(0) + H_i(-1) → Cl_S–H_i(-1)", "binding_eV": {"HSE06": 0.95}}], "between_neutral_defects_in_HSE06": {"binding_eV": {"HSE06": 1.08}, "with_their_carriers_in_the_crystal": []}}, "stable_charges_in_HSE06": [2, 0, -1], "charge_transition_levels": [{"transition": "(+2/0)", "above_valence_band_eV": {"HSE06": 0.39, "r2SCAN": 0.2, "r2SCAN_in_the_large_cell": 0.17}, "below_conduction_band_in_HSE06_eV": 1.12}, {"transition": "(0/-1)", "above_valence_band_eV": {"HSE06": 1.3, "r2SCAN": 1.02, "r2SCAN_in_the_large_cell": 1.02}, "below_conduction_band_in_HSE06_eV": 0.21}], "levels_of_metastable_charges_between": [{"transition": "(+2/+1)", "above_valence_band_eV": {"HSE06": 0.56, "r2SCAN": 0.29}, "below_conduction_band_in_HSE06_eV": 0.95}, {"transition": "(+1/0)", "above_valence_band_eV": {"HSE06": 0.22, "r2SCAN": 0.12}, "below_conduction_band_in_HSE06_eV": 1.29}], "parts_alone": {"Cl_S": {"stable_charges_in_HSE06": [1, 0], "charge_transition_levels": [{"transition": "(+1/0)", "above_valence_band_eV": {"HSE06": 1.12, "r2SCAN": 0.89, "r2SCAN_in_the_large_cell": 0.92}, "below_conduction_band_in_HSE06_eV": 0.39}], "levels_at_or_just_beyond_an_edge_in_HSE06": [{"transition": "(0/-1)", "above_valence_band_eV": {"HSE06": 1.56}, "below_conduction_band_in_HSE06_eV": -0.05}]}, "H_i": {"stable_charges_in_HSE06": [1, 0, -1], "charge_transition_levels": [{"transition": "(+1/0)", "above_valence_band_eV": {"HSE06": 1.02, "r2SCAN": 0.81, "r2SCAN_in_the_large_cell": 0.83}, "below_conduction_band_in_HSE06_eV": 0.49}, {"transition": "(0/-1)", "above_valence_band_eV": {"HSE06": 1.18, "r2SCAN": 0.89, "r2SCAN_in_the_large_cell": 0.88}, "below_conduction_band_in_HSE06_eV": 0.33}]}}, "states": [{"method": "HSE06", "charge": 2, "stable_for_fermi_levels_eV": [0.0, 0.39], "net_spin_μB": 0, "structure": "One Cl lies on a 3-fold site of S, with 3 W at 2.44 to 2.45 Å, 1 H at 2.67 Å and 2 S at 3.12 to 3.15 Å. One H lies between the sites, with 1 S at 1.36 Å. Those two atoms are 2.67 Å apart.", "energy_eV": {"HSE06": -191.442}, "of_which_Kumagai_Oba_correction_eV": 0.546, "nearest_atoms": ["Cl 0.86 -0.50 -0.89", "H -0.86 0.50 0.89", "S -0.76 0.44 2.24", "W 2.45 0.43 -2.50", "W 0.85 -2.34 -2.50", "W -0.75 0.43 -2.50", "S -0.73 2.25 -0.94", "S -2.32 -0.49 -0.94", "S 0.85 -0.49 -4.02", "S 2.43 -3.23 -0.94", "S 4.01 -0.49 -0.94", "S -0.73 -3.23 -0.94", "S 2.43 2.25 -0.94", "S -2.33 3.17 2.12", "S -3.91 0.43 2.12", "W -0.74 2.30 3.68", "W -2.36 -0.51 3.68"], "next_state_found": {"method": "HSE06", "higher_by_eV": {"HSE06": 0.23}, "net_spin_μB": 0, "structure": "One H lies between the sites, with 1 S at 1.36 Å. One Cl lies on a 3-fold site of S, with 3 W at 2.44 to 2.45 Å and 2 S at 3.14 to 3.15 Å. Those two atoms are 3.42 Å apart."}}, {"method": "HSE06", "charge": 1, "stable_for_fermi_levels_eV": null, "net_spin_μB": 1, "structure": "One Cl lies 0.30 Å from a 3-fold site of S, with 3 W at 2.46 to 2.86 Å, 1 H at 2.52 Å and 2 S at 3.01 to 3.03 Å. One H lies between the sites, with 3 W at 1.83 to 1.91 Å. Those two atoms are 2.52 Å apart. Its largest moments, in μB, are 0.63 on W and 0.10 on Cl.", "energy_eV": {"HSE06": -190.881}, "of_which_Kumagai_Oba_correction_eV": 0.165}, {"method": "HSE06", "charge": 0, "stable_for_fermi_levels_eV": [0.39, 1.3], "net_spin_μB": 0, "structure": "One H lies between the sites, with 1 W at 1.62 Å and 1 Cl at 1.87 Å. One Cl lies 0.76 Å from a 3-fold site of S, with 1 H at 1.87 Å, 2 W at 2.51 Å and 4 S at 2.80 to 3.08 Å. Those two atoms are 1.87 Å apart.", "energy_eV": {"HSE06": -190.659}, "of_which_Kumagai_Oba_correction_eV": 0, "nearest_atoms": ["H -0.72 -0.42 0.43", "Cl 0.72 0.42 -0.43", "W -1.55 -0.89 1.74", "S -1.44 -2.63 0.10", "S -3.00 0.07 0.10", "W 0.23 1.95 1.49", "W 1.81 -0.77 1.49", "S 0.19 0.11 3.01", "S 1.84 2.94 0.03", "S 3.47 0.13 0.03", "S 1.78 -0.81 -3.05", "S 0.18 1.95 -3.05", "S -1.40 2.84 0.01", "S 1.75 -2.63 0.01"], "next_state_found": {"method": "HSE06", "higher_by_eV": {"HSE06": 0.54}, "net_spin_μB": 0, "structure": "One Cl lies on a 3-fold site of S, with 3 W at 2.44 to 2.47 Å and 1 S at 3.09 Å. One H lies between the sites, with 1 S at 1.42 Å. Those two atoms are 4.44 Å apart."}}, {"method": "HSE06", "charge": -1, "stable_for_fermi_levels_eV": [1.3, 1.51], "net_spin_μB": 1, "structure": "One H lies between the sites, with 2 W at 1.81 Å and 1 Cl at 2.06 Å. One Cl lies 0.83 Å from a 3-fold site of S, with 1 H at 2.06 Å, 3 W at 2.51 to 3.24 Å and 7 S at 2.84 to 3.22 Å. Those two atoms are 2.06 Å apart. Its largest moments, in μB, are 0.40 on W, 0.39 on W and -0.12 on W.", "energy_eV": {"HSE06": -189.357}, "of_which_Kumagai_Oba_correction_eV": 0.133, "nearest_atoms": ["H -0.61 0.35 0.75", "Cl 0.61 -0.35 -0.75", "W -1.48 -0.97 1.63", "W 0.10 1.76 1.63", "S 0.20 -0.12 3.08", "W 1.73 -1.00 1.40", "S -1.42 2.61 0.01", "S -2.97 -0.07 0.00", "S 1.82 -1.05 -3.22", "S 3.38 -0.09 -0.07", "S 1.77 -2.88 -0.07", "W -3.02 1.74 1.57", "S 0.20 1.69 -3.16", "S -1.36 -1.03 -3.16", "S 1.67 2.60 0.00", "S -1.42 -2.74 0.00"]}, {"method": "HSE06", "charge": -2, "stable_for_fermi_levels_eV": null, "net_spin_μB": 0, "structure": "One H lies between the sites, with 2 W at 1.80 to 1.87 Å and 1 Cl at 2.07 Å. One Cl lies 0.89 Å from a 3-fold site of S, with 1 H at 2.07 Å, 1 W at 2.55 Å and 7 S at 2.79 to 3.28 Å. Those two atoms are 2.07 Å apart.", "energy_eV": {"HSE06": -187.495}, "of_which_Kumagai_Oba_correction_eV": 0.541}], "search": {"charges_tried": [-4, -3, -2, -1, 0, 1, 2, 3, 4], "r2SCAN_relaxations_in_the_small_cell": 430, "r2SCAN_relaxations_in_the_main_cell": 49, "HSE06_relaxations": 13}, "host_crystal": {"lattice": "measured (Schutte et al., Journal of Solid State Chemistry, 1987, doi:10.1016/0022-4596(87)90057-0), with the atoms relaxed in r²SCAN", "primitive_cell_Å": ["3.1530 0.0000 0.0000", "-1.5765 2.7306 0.0000", "0.0000 0.0000 12.3230"], "atoms_Å": ["W 0.0000 1.8204 3.0808", "W 1.5765 0.9102 9.2423", "S 0.0000 1.8204 7.6779", "S 1.5765 0.9102 4.6451", "S 1.5765 0.9102 1.5164", "S 0.0000 1.8204 10.8066"], "static_permittivity_in_r2SCAN_xx_yy_zz": [13.4, 13.4, 5.8], "supercells": {"small": {"atoms": 72, "nearest_image_Å": 10.9}, "main": {"atoms": 120, "nearest_image_Å": 12.6, "matrix": [[0, -4, 0], [1, 0, 1], [-5, -3, 0]], "k_point": [0.23, 0.27, 0.25]}, "large": {"atoms": 240, "nearest_image_Å": 17.6}}}, "run_times": ["search of many r²SCAN relaxations, four at a time, in the small cell, 13 runs (72 to 73 atoms): 996 to 1,958 s each on 16 vCPUs (AMD EPYC, Intel Xeon).", "r²SCAN relaxation, in the main cell, 50 runs: 48 to 318 s each on 8 vCPUs (AMD EPYC, Intel Xeon).", "HSE06 band edges, in the primitive cell (6 atoms): 13 s on 32 vCPUs (AMD EPYC).", "r²SCAN band edges, in the primitive cell, 2 runs (6 atoms): 6 to 11 s each on 32 vCPUs (AMD EPYC).", "HSE06 relaxation, in the main cell, 14 runs: 6 to 36 s each on one H100.", "r²SCAN relaxation, in the large cell, 4 runs: 4 to 8 s each on one H100."]}